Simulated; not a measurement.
{"formula": "PuBr2Cl3", "space_group": "Cm", "property": "effective masses", "method": {"name": "r²SCAN+rVV10 without spin–orbit coupling or phonons, as the bare bands' conductivity masses, averaged over each edge's carriers at 300 K", "program": "The DFT code and BoltzTraP2 26.3.1"}, "notes": ["A carrier's mass is the harmonic mean over directions.", "The distance to the next band is the least at one k-point, among the states within 0.1 eV of the edge.", "The masses are averaged over magnetic domains.", "The moments are held in their order, which a real crystal may have lost at 300 K. Another order, even of nearly the same energy, can halve or double a heavy mass.", "Values are capped at 50 mₑ. A heavier mass is only rough, and the interpolation's noise can make it far too light.", "In reality an actinide's 5f bands are much changed by spin–orbit coupling and by correlation, which are left out, so the figures for any edge that is made of them are only a rough guide.", "The remaining notes are on the crystal's structure and ground state.", "A partly filled 5f shell has several states in r²SCAN, and a calculation can end in one that is up to 0.1 eV per atom above the lowest, with another gap and another ranking of the magnetic orders. An order of the 5f electrons can distort a crystal far more here than it really does: in our tests it strained a cubic one by 3.5%.", "r²SCAN puts the filled 5f levels of plutonium too high and the empty ones too low, so the real gap may be much wider than r²SCAN's, as it was by 1.5 to 2 eV in our tests of three dioxides.", "r²SCAN+rVV10 can choose the wrong magnetic order, or give one to a crystal that really has none."], "caution": "Some of these results are doubtful; see the notes after them.", "values": {"electron_mass_mₑ": 29, "electron_masses_by_direction_mₑ": {"at 16° from the normal to the bc plane": 22, "at 16° from c": 25, "along b": "over 50"}, "electron_density_of_states_mass_mₑ": 14, "effective_density_of_conduction_states_at_300_K_per_cm3": 1.3e+21, "distance_to_the_next_conduction_band_of_its_spin_eV": 0.02, "hole_mass_mₑ": 16, "hole_masses_by_direction_mₑ": {"at 10° from the normal to the ab plane": 10, "along b": 19, "at 10° from a": 30}, "hole_density_of_states_mass_mₑ": 15, "effective_density_of_valence_states_at_300_K_per_cm3": 1.5e+21, "distance_to_the_next_valence_band_of_its_spin_eV": 0.05}, "structure": {"cell": {"a": 11.729, "b": 5.328, "c": 8.289, "beta": 134.83}, "sites": [["Pu", "2a", 0, 0, 0], ["Br", "2a", 0.0905, 0, 0.7867], ["Br", "2a", 0.3043, 0, 0.3859], ["Cl", "2a", 0.5046, 0, 0.0032], ["Cl", "2a", 0.7167, 0, 0.6311], ["Cl", "2a", 0.9218, 0, 0.208]], "relaxed_in": "r²SCAN+rVV10", "starting_structure": "a calculated one from the Alexandria database"}, "ground_state": {"method": "r²SCAN+rVV10", "program": "dft", "energy_above_hull_meV_per_atom": 172, "magnetic_order": "antiferromagnetic"}, "notes_on_the_results": {"notes": ["Electrons: 22.1 mₑ at 16° from the normal to the bc plane, 24.8 at 16° from c and 58 along b, with a harmonic mean of 29.2. Their density-of-states mass, with all bands and valleys, is 14.2 mₑ. At the edge's own wavevector, the next band of its spin lies 0.19 eV higher. Among the states within 0.1 eV of the edge, that vertical distance falls to about 0.02 eV.", "The gap of these bands, 0.84 eV, is well under HSE06's, 1.50, so their edges may be other states than the real ones, or have other shapes.", "The magnetic cell is twice as large as the crystal's primitive cell. That folds the bands, so the next band can be the same one, brought from another wavevector.", "The remaining notes are on the crystal's structure and ground state.", "The crystal's relaxation began in space group Imm2 with 6 atoms in the primitive cell, and didn't keep that symmetry.", "The ground state's moments on plutonium are the spins alone, without the orbital moments that spin–orbit coupling brings. The real moments on plutonium, and their order, may be quite different, or they may vanish."], "on_the_method": {"known_error": "We have no test on magnets or on bands as narrow as its electrons' and holes', whose masses depend strongly on the functional, and whose real carriers often hop as small polarons."}}, "run_times": {"this_property": ["r²SCAN+rVV10 single point with band energies, 2 runs (12 atoms, 128 k-points, spin-polarised): 14 min (bands at 1 k-point) and 20 min (bands at 82 k-points) on 4 vCPUs (Intel Xeon).", "r²SCAN+rVV10 single point with band energies, 3 runs (12 atoms, 128 k-points, spin-polarised): from 4.0 min (bands at 208 k-points) to 7.7 min (bands at 320 k-points) on 16 vCPUs (Intel Xeon), summing to 17 min.", "BoltzTraP2, band interpolation and Boltzmann transport (12 atoms, 20 bands, 250 irreducible k-points): 9 s on 4 vCPUs (AMD EPYC).", "Together these used 6.7 vCPU-hours."]}}